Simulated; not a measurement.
{"formula": "Mg", "space_group": "P6_3/mmc", "property": "Bader charges", "method": {"name": "r²SCAN, with Bader's analysis of the density", "program": "our DFT code", "known_error": "In our tests on over 100 crystals, our DFT code's and VASP's mean charges of an element differed by 0.01 e in the median, and by about 0.3 e at most, in perchlorates, where our DFT code's match a calculation with all the electrons."}, "notes": ["A Bader charge is not an oxidation state: in a salt it's usually smaller, and in an alloy it also counts how the atoms share the space.", "Our own script averages the atoms' charges, and gives any maximum of the density on a bond between two like atoms of a non-metal or metalloid to those atoms.", "Electrons between the atoms, as in an electride, count as an atom's unless the density has a maximum there."], "caution": "Some of these results are doubtful; see the notes after them.", "structure": {"cell": {"a": 3.176, "c": 15.579}, "sites": [["Mg", "2b", 0, 0, 0.25], ["Mg", "4f", "1/3", "2/3", 0.0838]], "relaxed_in": "r²SCAN", "starting_structure": "a calculated one from the Alexandria database"}, "values": {"mean_charges_e": {"Mg": null}, "mean_basin_volumes_Å3": {"Mg": 21.5}, "electrons_outside_the_atoms_per_formula_unit": null}, "ground_state": {"method": "r²SCAN", "program": "our DFT code", "energy_above_hull_meV_per_atom": 14, "magnetic_order": "none"}, "notes_on_the_results": {"notes": ["The density has maxima away from the nuclei, whose 0.12 electrons per formula unit belong to no atom.", "Some are so faint that a small change of the density could remove them. Mg has +0.12 e with them and about +0.00 without, so its charge is not settled.", "The basins leave out 5% of the cell, where the density is under 0.001 electrons per bohr³ or belongs to no atom.", "The remaining notes are on the crystal's structure and ground state.", "The crystal's relaxation began in space group Cmcm with 6 atoms in the primitive cell, and ended within 0.03 Å of the higher symmetry of space group P6_3/mmc.", "The crystal lies 14 meV per atom above another structure of this formula, a measured one (COD 9012001) in space group P6_3/mmc too but with its atoms arranged differently."]}, "run_times": {"this_property": ["Our DFT code, r²SCAN single point with Bader charges (6 atoms, 768 k-points): 28 s on 4 vCPUs (Intel Xeon)."]}}